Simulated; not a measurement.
{"formula": "BaO", "space_group": "P6_3/mmc", "property": "core-level binding energy in X-ray photoemission", "of": {"line": "Ba 3d5/2"}, "method": {"name": "HSE06 without the valence electrons' spin–orbit coupling, with a core electron taken out of one atom in a supercell of 48 atoms, and the valence electrons relaxed (ΔSCF)", "program": "dft", "known_error": "In our tests without moments, this calculation in HSE06 put 15 measured lines of elements past Ti too low by 0.4 to 2.8 eV, and in our runs it put the 3d lines of Ba and Cs about 5 eV below estimates that add r²SCAN's shift to the metal's measured line, so only differences between one element's crystals should be set against measurements."}, "notes": ["The hole leaves the supercell charged. The DFT code adds 0.50 eV for its periodic images, with the electrons' permittivity of 4.1 to 4.3 that it gives in r²SCAN.", "Counted from the valence band's top, an energy tells as much of that top as of the atom's charge, and a spectrum that is counted from the Fermi level would lie higher.", "The energies are the calculation's own, with no measured line to set their scale. In the supercell, the DFT code's search for a lower state of the electrons was off. Satellites, vibrations and surfaces are left out.", "The remaining notes are on the crystal's structure and ground state.", "A real form can lie above another if it is made at high pressure or temperature. DFT can also misrank two forms, as r²SCAN puts rutile above anatase, and hcp Co above bcc.", "The gap in r²SCAN is typically 20 to 30% too narrow, by our tests."], "structure": {"cell": {"a": 3.787, "c": 6.617}, "sites": [["Ba", "2c", "1/3", "2/3", 0.25], ["O", "2a", 0, 0, 0]], "relaxed_in": "r²SCAN", "starting_structure": "a calculated one from the Materials Project"}, "values": {"binding_energy_from_the_valence_band_top_eV": 773.56, "counted_from": "the valence band's top"}, "ground_state": {"method": "r²SCAN", "program": "dft", "energy_above_hull_meV_per_atom": 15, "magnetic_order": "none"}, "notes_on_the_results": {"notes": ["The same calculation in plain r²SCAN gives 777.07 eV. Part of that difference is the core's own, and alike in all of the element's crystals.", "The remaining notes are on the crystal's structure and ground state.", "The crystal lies 15 meV per atom above another structure of this formula, a measured one (COD 9008599) in space group Fm-3m."]}, "run_times": {"this_property": ["HSE06 single point (4 atoms, 144 k-points): 7 s on 16 vCPUs (AMD EPYC).", "r²SCAN DFPT permittivity and Born charges with their ground state (4 atoms, 320 k-points): 16 s on 4 vCPUs (AMD EPYC).", "pydefect, image-charge correction: 2 s on 4 vCPUs (AMD EPYC).", "HSE06 ΔSCF core-level binding energy from a ground state and a spin-polarised core-hole run (48 atoms, 9 k-points): 10 min on 32 vCPUs (AMD EPYC).", "r²SCAN single point (4 atoms, 108 k-points): 3 s on 4 vCPUs (AMD EPYC).", "r²SCAN ΔSCF core-level binding energy from a ground state and a spin-polarised core-hole run (48 atoms, 9 k-points): 48 s on 16 vCPUs (AMD EPYC).", "Together these used 5.8 vCPU-hours."]}}